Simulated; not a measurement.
{"formula": "ZnFeO3", "space_group": "P-1", "property": "relaxed structure and formation energy", "method": {"name": "r²SCAN+U (U = 2.5 eV on Fe)", "program": "dft", "known_error": "On oxides and halides with a U in our tests, it missed measured formation enthalpies by 0.03 eV per atom and volumes by 1% on average. Its competing phases and elements may have used any of our builds. Put on one zero, their energies agreed within 0.13 meV per atom in nine of ten, but about one magnetic run in fifty ended in another state."}, "notes": ["A learned potential took the relaxation's first steps, and DFT finished it. No distortion of lower symmetry was looked for, except any that an order of spins or orbitals brings, so the crystal may be unstable against one.", "The hull is built from a list of measured and predicted phases of these elements, in the same method. Most of those were relaxed by a learned potential and then loosely by DFT, which in a few left the potential's cell as it was.", "The energies of the metals with a U, and of O₂, F₂ and Cl₂, each have a shift that is fitted to measured formation enthalpies.", "A label such as O1 counts that element's sites, in the structure's order.", "The formation energy is relative to hcp Zn, Fe's fitted energy and O₂'s fitted energy.", "In our tests on oxides, the gap in r²SCAN with a U missed measured ones by 0.5 eV on average, and was about as often too wide as too narrow.", "r²SCAN+U can choose the wrong magnetic order, or give one to a crystal that really has none."], "caution": "Some of these results are doubtful; see the notes after them.", "values": {"formation_energy_eV_per_atom": -1.429, "energy_above_hull_meV_per_atom": 107, "band_gap_eV": 0.85, "gap_is_direct": false, "least_direct_gap_eV": 0.99, "density_g_per_cm3": 5.58, "volume_Å3_per_atom": 10.07, "magnetic_order": "antiferromagnetic", "kind_of_order_is_decided_in_this_method": false, "net_moment_μB_per_formula_unit": 0.0, "dimensions_of_bonding": 3, "is_polar": false, "nearest_neighbours_Å": {"Fe–O": 1.82, "Zn–O": 1.97}, "neighbours": {"Zn": "6 O at 1.97 to 2.31 Å [ZnO₆ octahedron, uneven bonds, angles 70 to 107°]", "Fe": "6 O at 1.82 to 2.18 Å [FeO₆ octahedron, uneven bonds, angles 81 to 101°]", "O1": "2 Fe at 1.82 and 2.18 Å and 2 Zn at 1.97 and 2.21 Å", "O2": "2 Fe at 1.87 and 2.06 Å and 2 Zn at 1.99 and 2.19 Å", "O3": "2 Fe at 1.87 and 1.92 Å and 2 Zn at 2.03 and 2.31 Å"}, "shortest_distances_of_other_pairs_Å": {"Zn–Fe": 2.88, "Fe–Fe": 2.88, "Zn–Zn": 2.9}, "lowest_mixture_of_other_formulas": [{"formula": "ZnFe2O4", "space_group": "Fd-3m", "share_of_atoms": 0.7, "formation_energy_eV_per_atom": -1.705, "structure_is_from": "the Materials Project"}, {"formula": "ZnO", "space_group": "P6_3mc", "share_of_atoms": 0.2, "formation_energy_eV_per_atom": -1.71, "structure_is_from": "the Materials Project"}, {"formula": "O2", "share_of_atoms": 0.1}], "energy_above_that_mixture_meV_per_atom": 107}, "structure": {"cell": {"a": 4.947, "b": 5.004, "c": 5.323, "alpha": 62.48, "beta": 65.92, "gamma": 62.9}, "sites": [["Zn", "2i", 0.1352, 0.1344, 0.0901], ["Fe", "2i", 0.3463, 0.3406, 0.4625], ["O", "2i", 0.0814, 0.4452, 0.2506], ["O", "2i", 0.2653, 0.9627, 0.7319], ["O", "2i", 0.449, 0.7161, 0.2697]], "relaxed_in": "r²SCAN+U (U = 2.5 eV on Fe)", "before_relaxation": {"source": "a calculated one from the Materials Project", "space_group": "R-3", "cell": {"a": 5.132, "c": 13.891}, "sites": [["Zn", "6c", 0, 0, 0.137], ["Fe", "6c", 0, 0, 0.3468], ["O", "18f", 0.0205, 0.3126, 0.2534]]}}, "notes_on_the_results": {"notes": ["The crystal's relaxation began in space group R-3 with 10 atoms in the primitive cell, and didn't keep that symmetry.", "Through its 6 O, Zn shares a face with 1 Fe, edges with 3 Zn, and corners with 9 Fe. Through its 6 O, Fe shares a face with 1 Zn, edges with 3 Fe, and corners with 9 Zn.", "Another structure of this formula, one from the Materials Project in space group C2/c, lies 7 meV per atom above the crystal.", "The magnetic order is undecided, since the states that were compared may fill their orbitals differently.", "Against the structure on which the magnetic orders were first compared, the lowest one's relaxation strains the crystal by up to 4.7% and shifts atoms by up to 0.10 Å.", "Occupations of the d shells' natural orbitals, out of 1 for each spin, with U = 2.5 eV on Fe: Fe, majority 1.00, 0.99 × 3, 0.71 and minority 0.37, 0.29, 0.18, 0.15, 0.13.", "The electrons with a U may settle in several states, and this is the lowest that a search found in this cell.", "The band gap is indirect, from Γ to a point near k = (0.13, 0.52, 0.04). The least direct gap lies at a point near k = (0.27, 0.48, 0). Here k is in the reciprocal axes of the conventional cell."]}, "run_times": {"relaxation_and_ground_state": ["The learned potential PET-OMat, first guess at the structure, which DFT may not use (10 atoms): 11 s on 4 vCPUs (AMD EPYC).", "r²SCAN+U single point, 17 runs: from 9 s (10 atoms, 210 k-points, light settings) to 46 s (10 atoms, 98 k-points, spin-polarised) on 4 vCPUs (AMD EPYC), summing to 5.2 min.", "r²SCAN+U single point, 40 runs (spin-polarised): from 8 s (20 atoms, 108 k-points, light settings) to 62 s (20 atoms, 500 k-points) on 16 vCPUs (AMD EPYC), summing to 11 min.", "r²SCAN+U search for the lowest filling of the orbitals, 5 runs (spin-polarised, light settings): from 9 s to 2.8 min (both of those: 10 atoms, 3×3×3 k-mesh) on 4 vCPUs (AMD EPYC), summing to 4.4 min.", "r²SCAN+U relaxation, 12 runs (spin-polarised): from 16 s (10 atoms, 432 k-points, 6 steps) to 73 s (40 atoms, 121 k-points, 11 steps) on 16 vCPUs (AMD EPYC), summing to 8.2 min.", "r²SCAN+U single point, 2 runs (10 atoms): 11 s (6×6×6 k-mesh, light settings) and 18 s (98 k-points, spin-polarised) on 4 vCPUs (AMD EPYC).", "r²SCAN+U single point (10 atoms, 6×6×6 k-mesh, light settings): 16 s on 16 vCPUs (AMD EPYC).", "r²SCAN+U single point with band energies, 3 runs (10 atoms, 392 k-points, spin-polarised): from 19 s (bands at 15 k-points) to 35 s (bands at 655 k-points) on 16 vCPUs (AMD EPYC), summing to 75 s.", "Together these used 6.3 vCPU-hours."]}}